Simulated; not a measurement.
{"formula": "Ca2AuAl3", "space_group": "P6_3/mmc", "property": "electric field gradients and quadrupole couplings", "method": {"name": "r²SCAN", "program": "dft", "known_error": "These runs use's own PAW data, which differ from the ground state's."}, "notes": ["The gradients are for atoms at rest. Vzz is the tensor's principal value of largest size. A coupling is the size of eQVzz/h, for the isotope's tabulated quadrupole moment Q (Stone, IAEA, INDC(NDS)-0833, 2021).", "Spin–orbit coupling is left out, which can move the gradients at and beside Au. In our tests it moved some heavy elements' by next to nothing, and Bi's in Bi₂Se₃ by over half."], "caution": "Some of these results are doubtful; see the notes after them.", "structure": {"cell": {"a": 5.644, "c": 8.906}, "sites": [["Ca", "4f", "1/3", "2/3", 0.0619], ["Au", "2a", 0, 0, 0], ["Al", "6h", 0.8319, 0.6638, 0.25]], "relaxed_in": "r²SCAN", "starting_structure": "a calculated one from the Alexandria database"}, "values": {"sites": {"Ca": {"Vzz_1e21_V_per_m2": 0.44, "asymmetry": 0.0, "isotope": "43Ca", "quadrupole_coupling_size_MHz": 0.435, "highest_NQR_line_MHz": 0.093}, "Au": {"Vzz_1e21_V_per_m2": 0.71, "asymmetry": 0.0, "Vzz_axis": "along c", "isotope": "197Au", "quadrupole_coupling_size_MHz": 9.42, "highest_NQR_line_MHz": 4.71}, "Al": {"Vzz_1e21_V_per_m2": 0.88, "asymmetry": 0.15, "isotope": "27Al", "quadrupole_coupling_size_MHz": 3.11, "highest_NQR_line_MHz": 0.928}}}, "ground_state": {"method": "r²SCAN", "program": "dft", "energy_above_hull_meV_per_atom": 10, "magnetic_order": "none"}, "notes_on_the_results": {"notes": ["At Au, a coarser mesh of k-points changes the gradient by 7%.", "By Löwdin's projections in the DFT code, Au's d orbitals hold 9.54 electrons, and dxy + dx²−y² − (dxz + dyz)/2 − dz² is +0.06, with z along the axis of Vzz. These counts move charge from anions to cations, so they compare only between sites with like neighbours, and to about 0.03 electron. A positive imbalance makes Vzz more positive, but uneven p orbitals, which aren't counted, often outweigh it.", "The gradient at Au is less sure than the known error says. Those of linear gold(I) were 11 to 38% too small, and those of square-planar gold(III) up to 1.9 mm/s off, most of all where the measured one is near zero.", "At Ca and Al, a coarser mesh of k-points may change the gradient by up to a quarter, or by 0.04 × 10²¹ V/m² where it is small."]}, "run_times": {"this_property": ["r²SCAN single point with electric field gradients (12 atoms, 847 k-points): 44 s on 4 vCPUs (Intel Xeon).", "r²SCAN single point with electric field gradients on a coarser k-mesh as a check (12 atoms, 486 k-points): 15 s on 4 vCPUs (Intel Xeon).", "r²SCAN single point (12 atoms, 486 k-points): 18 s on 4 vCPUs (AMD EPYC).", "Together these used 5.1 vCPU-minutes."]}}